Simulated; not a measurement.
{"formula": "CeTiGe", "space_group": "I4/mmm", "property": "electric field gradients and quadrupole couplings", "method": {"name": "r²SCAN", "program": "dft", "known_error": "In our tests on 74 crystals, none a known magnet or with a U, 83 quadrupole couplings lay typically 10% from the measured ones, but small ones can be far off, and in four salts with nearly degenerate d orbitals Fe's Mössbauer splittings were mostly 1.6 to 3 times too large."}, "notes": ["The gradients are for atoms at rest. Vzz is the tensor's principal value of largest size. A coupling is the size of eQVzz/h, for the isotope's tabulated quadrupole moment Q (Stone, IAEA, INDC(NDS)-0833, 2021).", "Spin–orbit coupling is left out, which can move the gradients at and beside Ce. In our tests it moved some heavy elements' by next to nothing, and Bi's in Bi₂Se₃ by over half.", "The gradients are those of the magnetic state, whose order, uneven filling of the orbitals or slight distortion can give a site a gradient or an asymmetry that the structure's symmetry forbids. Where it makes a site's atoms differ, the largest is given. An NQR line leaves out the hyperfine field of that order, which would split it.", "The remaining notes are on the crystal's structure and ground state.", "r²SCAN leaves the 4f electron of trivalent Ce at the Fermi level, which can make an insulator a metal. A partly filled 4f shell has several states in r²SCAN, and a calculation can end in one that is up to 0.1 eV per atom above the lowest.", "r²SCAN can give a metal moments that are too large, or that the real one lacks, and can choose the wrong order."], "caution": "Some of these results are doubtful; see the notes after them.", "structure": {"cell": {"a": 4.17, "c": 15.804}, "sites": [["Ce", "4e", 0, 0, 0.1726], ["Ti", "4c", 0, 0.5, 0], ["Ge", "4e", 0, 0, 0.3837]], "relaxed_in": "r²SCAN", "starting_structure": "a calculated one from the Materials Project"}, "values": {"sites": {"Ce": {"Vzz_1e21_V_per_m2": null}, "Ti": {"Vzz_1e21_V_per_m2": 0.78, "asymmetry": 0.88, "Vzz_axis": "at right angles to c", "isotope": "49Ti", "quadrupole_coupling_size_MHz": 4.69, "highest_NQR_line_MHz": 0.92}, "Ge": {"Vzz_1e21_V_per_m2": 0.44, "asymmetry": 0.0, "isotope": "73Ge", "quadrupole_coupling_size_MHz": 2.09, "highest_NQR_line_MHz": 0.348}}}, "ground_state": {"method": "r²SCAN", "program": "dft", "energy_above_hull_meV_per_atom": 0, "magnetic_order": "ferromagnetic"}, "notes_on_the_results": {"notes": ["In 10²¹ V/m², Vzz comes out as +1.11 (asymmetry 0.00) at Ce. That isn't given as a value, since the f shell may be partly filled, and this calculation can't be relied on for which of its orbitals are filled.", "At Ge, a coarser mesh of k-points may change the gradient by up to a quarter, or by 0.04 × 10²¹ V/m² where it is small.", "Where the asymmetry is near 1, Vzz's sign and axis say little."]}, "run_times": {"this_property": ["r²SCAN single point with electric field gradients, 2 runs (6 atoms, spin-polarised): 66 s (1,600 k-points) and 1.7 min (3,087 k-points) on 16 vCPUs (AMD EPYC)."]}}